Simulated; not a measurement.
{"formula": "TiW3N4", "space_group": "Pm-3m", "property": "Raman spectrum", "method": {"name": "harmonic modes at Γ, from force constants by perturbation theory in r²SCAN", "program": "The DFT code, with our own scripts for the modes and their symmetries", "known_error": "In our tests on 8 metals, half of 23 measured Raman lines were met within 2.1%, but three were 13 to 15% off; none of those crystals had an imaginary mode at Γ."}, "notes": ["The k-points can move a metal's low modes far: in our tests a denser mesh raised one by half in one metal, and made a large imaginary one real in another.", "The values leave out spin–orbit coupling."], "caution": "Some of these results are doubtful; see the notes after them.", "structure": {"cell": {"a": 4.305}, "sites": [["Ti", "1a", 0, 0, 0], ["W", "3c", 0, 0.5, 0.5], ["N", "1b", 0.5, 0.5, 0.5], ["N", "3d", 0.5, 0, 0]], "relaxed_in": "r²SCAN", "starting_structure": "an ordered model of a disordered alloy, made by putting other elements into a structure from the Materials Project or the Crystallography Open Database and relaxing it with the learned potential PET-OMat"}, "values": {"lines_allowed_by_symmetry": 0, "strongest_line_cm-1": null, "strongest_line_percent_of_area": null, "strongest_line_efficiency_1e-9_per_cm_per_sr": null, "total_efficiency_1e-9_per_cm_per_sr": null, "lines": [], "optical_modes_by_where_symmetry_allows_them": {"infrared": "5T1u", "neither Raman nor infrared": "2T2u"}}, "ground_state": {"method": "r²SCAN", "program": "dft", "energy_above_hull_meV_per_atom": 534, "magnetic_order": "none"}, "notes_on_the_results": {"notes": ["There is no first-order Raman line. Weaker scattering by pairs of phonons isn't calculated.", "No strongest line or area counts as a value, since the structure is unstable as calculated.", "An imaginary frequency means that in r²SCAN the crystal would distort along that vibration. Moving the atoms along the vibration at 370i cm⁻¹ would lower the space group to P4mm, R3m or Amm2, or further, depending on how its components are combined.", "An imaginary mode, T1u at 370i cm⁻¹, isn't Raman-active, and so isn't among the lines.", "Its harmonic spectrum, by frozen waves, has a mode of 367i cm⁻¹ at Γ, so the crystal may distort at 0 K, and all of this is for the undistorted structure."]}, "run_times": {"this_property": ["r²SCAN DFPT Γ-point phonons with their ground state (8 atoms, 1,024 k-points): 1.8 min on 16 vCPUs (AMD EPYC)."]}}